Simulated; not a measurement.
{"formula": "Ta4AlC2", "space_group": "Cmcm", "property": "optical response and colour of a metal", "method": {"name": "r²SCAN", "program": "dft", "known_error": "In our tests on 21 metals, its reflectance near 633 nm missed the measured one by 4 percentage points in the median, but by 19 to 28 in copper, TiN and AuAl₂, and in an earlier test by 38 in VN."}, "notes": ["The spectrum is that of independent particles, without local fields or spin–orbit coupling. The free electrons' damping isn't calculated, but taken as 0.1 eV. The transitions between bands are smeared by 0.1 eV, and their lifetimes, which would smooth peaks and dips, are left out.", "A reflectance is a flat surface's at normal incidence, and the colour is that of its mirror reflection in daylight. They and ε are means over polarisations. The film is free-standing and has that mean ε, and the sunlight is AM1.5G. The sphere is far smaller than the wavelength, and a value for a range is a mean over photon energy.", "The lowest plasmon is taken as the first energy at which ε₁ rises through zero with an ε₂ under 2, or under 5 if that zero is sharp. The strongest peak of energy loss can lie far higher. Over 8 eV ε₁ often grazes zero, so the plasmon can be many eV wide, and another zero could have counted. Its energy hasn't been tested against measurement."], "values": {"unscreened_plasma_energy_of_free_electrons_eV": 3.44, "least_unscreened_plasma_energy_over_polarisations_eV": 2.57, "polarisation_of_plasmon_and_onset": "along a", "lowest_plasmon_eV": 22.16, "interband_onset_eV": null, "reflectance_percent": {"450 nm": 47, "550 nm": 52, "633 nm": 53, "650 nm": 53}, "permittivity_at_633_nm": {"ε1": 4.8, "ε2": 23}, "interband_ε2": {"0.5 eV": 58, "0.75 eV": 47, "1 eV": 33, "1.25 eV": 24, "1.5 eV": 23, "2 eV": 22, "3 eV": 15, "5 eV": 11}, "colour_CIELAB": {"L*": 77, "a*": 0, "b*": 4, "C*": 4}, "sunlight_absorbed_by_an_opaque_piece_percent": 45, "daylight_through_a_10_nm_film_percent": 22, "width_of_hyperbolic_range_eV": 0.0, "absorption_of_a_small_sphere_in_water_um2_per_um3": {"400 to 700 nm": 13, "700 to 1350 nm": 5.1}, "mean_interband_ε2_from_800_to_2500_nm": 35}, "structure": {"cell": {"a": 3.259, "b": 10.555, "c": 11.223}, "sites": [["Ta", "4a", 0, 0, 0], ["Ta", "4c", 0, 0.4132, 0.25], ["Ta", "8f", 0, 0.2643, 0.608], ["Al", "4c", 0, 0.1055, 0.25], ["C", "8f", 0, 0.3636, 0.0608]], "relaxed_in": "r²SCAN", "starting_structure": "a calculated one from the Alexandria database"}, "ground_state": {"method": "r²SCAN", "program": "dft", "energy_above_hull_meV_per_atom": 113, "magnetic_order": "none"}, "notes_on_the_results": {"notes": ["The free electrons' plasma energy is 3.44 eV (4.4 along a, 2.6 along b and 3.1 along c). The plasmon is given for light polarised along a, where the crystal conducts best. That polarisation's ε₁ first rises through zero at 1.74 eV, but with an ε₂ of 18 that is too damped to count as a plasmon. The lowest zero that is sharp, or has little loss, is the plasmon at 22.16 eV.", "For light polarised along a, the ε₂ of the transitions between bands is already over 1 at 0.3 eV, the lowest energy that is looked at, so no onset is given. A clear window, in which it stays under 1 just above the plasmon, is looked for only where the plasmon lies under 5 eV.", "At 633 nm, depending on the polarisation, it reflects 49% along a, 54% along b and 55% along c, a contrast of 6 points.", "The absorption of a small sphere of it in water has no strong, clear peak between 0.5 and 5 eV, but rises to 43 μm² per μm³ by 5 eV. The sphere's plasmon needs ε₁ near −3.5 and a small ε₂.", "From 5.86 eV to 7.38 eV, ε₁ is negative for one polarisation and positive for another, and that is the widest of several such stretches. But to count as hyperbolic it has to be larger in size than ε₂ in both, and no such range is 0.05 eV wide. Within that stretch it comes nearest at 6.45 eV, where ε is −0.38 + 8.8i along a, −1.6 + 8.9i along b and 1.6 + 9.1i along c."]}, "run_times": {"this_property": ["r²SCAN single point with independent-particle optics (14 atoms, 324 k-points, 101 empty bands): 43 min on 4 vCPUs (AMD EPYC)."]}}